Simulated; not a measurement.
{"material": "amorphous SiO₂/largely crystalline HfO₂ with an oxide layer of 75% Al and 25% Gd", "family": "dipole layers between amorphous silica and largely crystalline hafnia", "design": {"dopant": "Al", "codopant": "Gd", "share": 25}, "added_cations_1e14_per_cm2": {"Al": 5.44, "Gd": 1.81}, "method": "Learned potentials made this structure. NEP89 quenched the two films, and PET-MAD relaxed them, and then, with every mass set to 25 u, melted the middle of the stack at 5000 K, held it at 3200 K for 4.5 ps, cooled it to 1400 K in 9 ps and then to 100 K, and relaxed it. r²SCAN in VASP at 420 eV (PAW, Γ point, dipole correction) then relaxed it for up to 12 steps, towards 0.12 eV/Å. Atoms tagged 0 stayed where the potentials put them, and those tagged 2 moved as one body. A threshold shift is the vacuum step of a blank, which is the same stack with a layer of HfO₂, less this stack's. The learned potential is poor for open 4f shells, so it melted Y in place of Gd, and only the DFT relaxation tells the two apart. There Gd is trivalent, with its 4f electrons held in the core, so their levels are left out of the gap. Our DFT code has no PAW file of Eu, Gd or Yb with 4f in the core, so VASP calculated these cells. The undoped ones are our DFT code's.", "check_against_measurements": "This method missed its check: for six elements, differences between mean shifts were 0.32 V off, where 0.25 was allowed and predicting no change gives 0.44. That supports a large change's direction, and not its size. The other quantities are unchecked. Measured with Al alone, in other stacks: +40 mV for each 10¹⁴/cm² (Suarez-Segovia et al., IEEE Electron Device Letters), and +0.12 V for 0.56 nm of its oxide (Zheng et al., IEEE Transactions on Electron Devices, 2022). Measured with Gd alone, in other stacks: about −0.35 V from a cap of unknown dose, though +0.11 V without the gate's silicon overlayer (Caraveo-Frescas et al., Applied Physics Letters, 2012).", "limits": "There is no silicon channel, gate metal or fixed charge, and the layer was put at the interface by hand. The potentials have no explicit long-range electrostatics. PET-MAD's energies favour large dipoles more than r²SCAN's do, so it probably exaggerates differences between layers. The slab's free faces can set its gap. The melt's height is fixed by an assumed volume for each oxide, which the added thickness mostly repeats.", "note": "This is one small glass. Its step scatters from glass to glass by 0.6 to 1.2 V, depending on the layer, so only the mean of many is a prediction. A state's shares are of its weight inside VASP's PAW spheres, and another division would give other shares.", "zero_of_the_shifts": "The blank only adds HfO₂ to HfO₂, which should shift nothing, yet its vacuum step lies 0.26 ± 0.05 V from that of the stack with no layer, for an unknown cause. So the zero of these shifts is unsure by about that much, and those from the blank were mostly more negative than the measured ones. This layer's mean shift is negative from the blank and positive from the stack with no layer, so the calculation doesn't show which way it moves a threshold.", "threshold_shift_of_all_cells_V": {"mean": -0.094, "standard_error": 0.076, "cells": 127, "mean_from_the_stack_with_no_layer": 0.171}, "r2SCAN": {"vacuum_step_hafnia_less_silica_eV": -1.071, "slab_gap_eV": 4.315, "highest_filled_state_shares": {"O": 0.94, "Si": 0.0, "Hf": 0.06, "Gd": 0.0, "Al": 0.0}, "lowest_empty_state_shares": {"O": 0.14, "Si": 0.0, "Hf": 0.86, "Gd": 0.0, "Al": 0.0}, "threshold_shift_V": -0.751, "largest_force_left_eV_per_angstrom": 0.115, "dopants": {"Al": {"effective_coordination_number": 4.26, "oxygen_bond_angstrom": 1.792, "share_of_its_oxygens_on_Si": 0.57, "share_of_its_oxygens_on_Hf": 0.57}, "Gd": {"effective_coordination_number": 5.13, "oxygen_bond_angstrom": 2.298, "share_of_its_oxygens_on_Si": 0.73, "share_of_its_oxygens_on_Hf": 0.36}}, "Si_O_Si_bridges": 38, "oxygens_on_one_Si": 20, "O_O_bonds": 0}, "structure_from_the_learned_potentials": {"cell_angstrom": [10.5, 10.5, 29.0], "elements": "O O Si O O O O O O Si Si Si Si O O Si O Si O O O Si Si O O Si O O Si O O O O Si O Si Si O O Si O O O O O O O O Si O O O Si O O O O Si Si Si Si O Si Si O O O O O Si O O Hf O O Hf O Hf Hf O O O Hf Hf O O Hf O Hf O Hf O O O Hf O Hf O O O O O Hf O O O O O O O O O O O O O O O O Hf O O Hf Hf O O O Hf O O Hf Hf O O O Hf O O Hf Hf O Hf Hf Hf O Gd O O O Gd O Al O Al O Al Al O Al O Al O O O", "tags": "11001001010010001110111011101010100111100110100101100101011000010011101021212121212121112222221211111221222211121111211111121122221122221221212211111111111111111111", "positions_angstrom": [[2.11, 8.851, 16.295], [4.303, 8.789, 10.002], [0.344, 5.976, 6.397], [9.718, 9.804, 5.586], [4.973, 2.182, 10.687], [4.152, 6.838, 8.084], [7.251, 0.693, 5.47], [7.907, 7.806, 10.978], [0.529, 8.757, 7.704], [8.274, 9.377, 10.857], [0.458, 9.596, 9.076], [3.5, 6.407, 6.657], [3.302, 3.352, 16.477], [6.832, 5.11, 6.947], [0.654, 3.058, 8.129], [5.507, 4.121, 6.816], [7.168, 10.183, 9.947], [0.892, 9.321, 15.295], [7.745, 5.765, 9.254], [6.113, 8.684, 8.09], [2.963, 2.046, 8.865], [4.181, 2.975, 9.486], [9.064, 4.069, 15.538], [4.323, 5.068, 6.2], [3.211, 0.414, 11.181], [3.063, 9.355, 10.889], [6.099, 1.33, 16.778], [5.189, 3.599, 8.324], [1.349, 2.009, 9.107], [5.562, 2.706, 5.944], [5.576, 6.74, 10.699], [8.28, 10.356, 7.673], [1.017, 2.123, 13.153], [6.818, 10.139, 8.357], [4.544, 0.043, 5.554], [4.508, 1.14, 11.896], [2.904, 4.791, 11.646], [3.937, 6.419, 15.116], [9.678, 9.432, 10.055], [5.759, 1.071, 6.107], [3.595, 9.379, 7.704], [2.612, 4.804, 16.648], [7.468, 5.311, 11.797], [9.48, 6.137, 7.327], [3.887, 1.69, 13.274], [8.721, 3.647, 7.677], [3.735, 7.748, 5.695], [1.682, 9.11, 10.086], [0.486, 8.895, 6.07], [0.845, 2.351, 10.594], [8.833, 5.036, 14.218], [1.92, 6.02, 6.875], [4.563, 8.34, 8.508], [5.343, 6.929, 13.215], [1.916, 9.595, 5.626], [3.348, 4.148, 10.233], [0.292, 7.362, 5.501], [4.47, 7.216, 11.845], [7.18, 6.388, 10.657], [8.717, 0.44, 6.202], [3.476, 9.358, 6.076], [0.119, 4.393, 5.918], [10.071, 3.192, 6.913], [0.49, 3.091, 11.973], [9.642, 1.796, 6.2], [0.574, 0.648, 8.7], [3.61, 8.59, 12.237], [3.129, 6.365, 11.489], [3.869, 4.381, 12.88], [8.234, 5.179, 7.814], [8.356, 9.995, 12.403], [5.866, 0.78, 7.703], [6.642, 5.869, 22.003], [6.261, 3.401, 18.798], [4.893, 6.982, 21.712], [5.165, 4.934, 14.216], [6.641, 4.496, 23.475], [4.995, 1.711, 18.808], [1.395, 3.205, 23.103], [6.192, 8.728, 18.89], [3.144, 4.496, 23.474], [6.624, 9.035, 14.805], [8.393, 8.455, 23.099], [3.142, 6.722, 16.879], [1.396, 9.71, 21.517], [9.379, 3.104, 12.287], [8.131, 2.505, 19.508], [10.165, 1.176, 19.878], [3.142, 5.869, 22.001], [3.142, 9.746, 23.475], [10.143, 0.622, 21.999], [10.143, 4.498, 23.476], [3.143, 2.055, 23.53], [6.643, 7.305, 23.528], [1.315, 7.676, 19.649], [1.394, 4.46, 21.519], [6.793, 5.12, 17.849], [9.751, 2.692, 15.275], [5.696, 0.152, 12.328], [6.535, 6.243, 15.476], [6.671, 6.338, 19.794], [8.391, 4.46, 21.52], [8.393, 3.205, 23.103], [10.481, 8.092, 14.812], [10.143, 2.057, 23.527], [3.142, 7.305, 23.526], [4.893, 1.734, 21.713], [10.143, 7.308, 23.527], [3.444, 2.754, 18.0], [0.851, 3.543, 18.704], [10.084, 8.836, 19.178], [8.391, 9.71, 21.515], [8.133, 9.382, 17.578], [10.205, 6.339, 19.921], [4.854, 6.125, 17.945], [10.266, 10.337, 16.003], [8.392, 6.984, 21.712], [8.57, 4.363, 18.742], [6.677, 1.072, 19.852], [6.153, 9.78, 16.977], [1.235, 6.716, 17.891], [1.457, 0.356, 18.099], [9.813, 0.044, 17.962], [6.643, 0.619, 22.003], [9.881, 5.206, 16.357], [3.036, 6.41, 20.006], [10.142, 9.748, 23.469], [1.394, 8.455, 23.099], [4.893, 9.707, 21.518], [1.394, 1.737, 21.712], [8.12, 7.984, 19.187], [1.566, 1.898, 19.414], [4.894, 4.458, 21.517], [6.644, 2.055, 23.529], [6.644, 9.746, 23.474], [4.894, 8.453, 23.102], [4.846, 3.594, 15.788], [8.393, 1.736, 21.712], [3.143, 0.619, 22.003], [10.406, 5.145, 18.289], [1.393, 6.985, 21.711], [4.817, 7.349, 19.552], [10.142, 5.87, 22.003], [4.894, 3.204, 23.101], [7.486, 1.125, 14.483], [9.709, 1.034, 14.014], [3.323, 1.14, 19.968], [3.069, 8.436, 18.713], [4.398, 0.04, 17.827], [8.717, 6.995, 15.415], [7.584, 3.805, 16.28], [2.376, 1.466, 14.068], [1.472, 10.384, 14.196], [5.417, 7.604, 14.956], [8.679, 1.633, 17.892], [8.071, 4.155, 12.873], [6.903, 10.283, 13.485], [4.767, 8.407, 16.425], [2.839, 9.812, 17.625], [6.651, 3.552, 13.832], [6.604, 2.445, 15.431], [2.522, 2.258, 15.606], [1.326, 4.484, 11.973], [8.216, 6.726, 17.674]]}, "structure_after_r2SCAN": {"cell_angstrom": [10.5, 10.5, 29.0], "elements": "O O Si O O O O O O Si Si Si Si O O Si O Si O O O Si Si O O Si O O Si O O O O Si O Si Si O O Si O O O O O O O O Si O O O Si O O O O Si Si Si Si O Si Si O O O O O Si O O Hf O O Hf O Hf Hf O O O Hf Hf O O Hf O Hf O Hf O O O Hf O Hf O O O O O Hf O O O O O O O O O O O O O O O O Hf O O Hf Hf O O O Hf O O Hf Hf O O O Hf O O Hf Hf O Hf Hf Hf O Gd O O O Gd O Al O Al O Al Al O Al O Al O O O", "tags": "11001001010010001110111011101010100111100110100101100101011000010011101021212121212121112222221211111221222211121111211111121122221122221221212211111111111111111111", "positions_angstrom": [[2.336, 8.885, 15.947], [4.232, 8.701, 10.064], [0.344, 5.976, 6.397], [9.718, 9.804, 5.586], [5.028, 2.225, 10.585], [4.152, 6.838, 8.084], [7.251, 0.693, 5.47], [7.928, 7.768, 11.028], [0.529, 8.757, 7.704], [8.285, 9.336, 10.816], [0.458, 9.596, 9.076], [3.5, 6.407, 6.657], [3.554, 3.448, 16.247], [6.832, 5.11, 6.947], [0.654, 3.058, 8.129], [5.507, 4.121, 6.816], [7.152, 10.142, 9.943], [1.117, 9.351, 14.951], [7.819, 5.73, 9.281], [6.113, 8.684, 8.09], [3.003, 2.008, 8.748], [4.167, 2.972, 9.417], [9.232, 4.129, 15.287], [4.323, 5.068, 6.2], [3.269, 0.492, 11.064], [2.983, 9.439, 10.927], [6.317, 1.448, 16.611], [5.189, 3.599, 8.324], [1.398, 1.996, 9.05], [5.562, 2.706, 5.944], [5.59, 6.801, 10.427], [8.28, 10.356, 7.673], [1.116, 2.322, 13.083], [6.818, 10.139, 8.357], [4.544, 0.043, 5.554], [4.575, 1.202, 11.788], [2.942, 4.94, 11.449], [4.168, 6.426, 14.836], [9.649, 9.361, 9.973], [5.759, 1.071, 6.107], [3.595, 9.379, 7.704], [2.823, 4.877, 16.434], [7.23, 5.31, 11.792], [9.48, 6.137, 7.327], [3.99, 1.826, 13.134], [8.721, 3.647, 7.677], [3.735, 7.748, 5.695], [1.65, 9.156, 10.1], [0.486, 8.895, 6.07], [1.018, 2.345, 10.561], [9.014, 5.031, 13.922], [1.92, 6.02, 6.875], [4.563, 8.34, 8.508], [5.392, 7.185, 12.868], [1.916, 9.595, 5.626], [3.3, 4.151, 10.087], [0.292, 7.362, 5.501], [4.449, 7.425, 11.534], [7.142, 6.399, 10.604], [8.717, 0.44, 6.202], [3.476, 9.358, 6.076], [0.119, 4.393, 5.918], [10.071, 3.192, 6.913], [0.592, 3.204, 11.844], [9.642, 1.796, 6.2], [0.574, 0.648, 8.7], [3.458, 8.65, 12.245], [3.15, 6.497, 11.166], [3.977, 4.558, 12.628], [8.234, 5.179, 7.814], [8.43, 10.04, 12.299], [5.866, 0.78, 7.703], [6.922, 5.903, 21.634], [6.554, 3.448, 18.582], [5.173, 7.017, 21.343], [5.426, 5.076, 13.828], [6.921, 4.53, 23.106], [5.274, 1.75, 18.52], [1.674, 3.24, 22.734], [6.402, 8.769, 18.538], [3.424, 4.53, 23.105], [6.761, 9.153, 14.61], [8.673, 8.49, 22.73], [3.392, 6.786, 16.574], [1.676, 9.745, 21.147], [9.462, 3.164, 12.022], [8.42, 2.563, 19.19], [10.453, 1.183, 19.546], [3.422, 5.903, 21.631], [3.422, 9.78, 23.106], [10.423, 0.657, 21.63], [10.423, 4.533, 23.107], [3.423, 2.09, 23.161], [6.923, 7.339, 23.159], [1.557, 7.715, 19.297], [1.674, 4.494, 21.15], [7.053, 5.153, 17.664], [9.877, 2.722, 15.098], [5.724, 0.175, 12.221], [6.75, 6.38, 14.9], [6.936, 6.407, 19.475], [8.671, 4.495, 21.151], [8.673, 3.239, 22.734], [10.72, 8.155, 14.384], [10.423, 2.091, 23.158], [3.422, 7.339, 23.156], [5.173, 1.768, 21.343], [10.423, 7.342, 23.158], [3.747, 2.851, 17.772], [1.084, 3.526, 18.361], [10.313, 8.845, 18.832], [8.671, 9.744, 21.146], [8.338, 9.509, 17.311], [10.53, 6.32, 19.572], [5.138, 6.166, 17.618], [10.473, 10.302, 15.729], [8.672, 7.019, 21.342], [8.871, 4.426, 18.42], [6.974, 1.103, 19.522], [6.352, 9.85, 16.675], [1.471, 6.79, 17.54], [1.703, 0.369, 17.765], [10.059, 0.092, 17.674], [6.922, 0.654, 21.633], [10.086, 5.282, 16.047], [3.299, 6.445, 19.647], [10.422, 9.783, 23.1], [1.674, 8.49, 22.73], [5.172, 9.741, 21.149], [1.674, 1.771, 21.343], [8.339, 8.058, 18.805], [1.854, 1.908, 19.06], [5.174, 4.492, 21.148], [6.924, 2.089, 23.159], [6.924, 9.78, 23.105], [5.173, 8.487, 22.732], [5.055, 3.694, 15.488], [8.673, 1.77, 21.342], [3.422, 0.654, 21.634], [10.732, 5.16, 17.93], [1.672, 7.019, 21.341], [5.06, 7.39, 19.206], [10.422, 5.905, 21.634], [5.174, 3.238, 22.732], [7.596, 1.208, 14.325], [9.837, 1.053, 13.828], [3.583, 1.119, 19.624], [3.314, 8.464, 18.372], [4.616, 0.102, 17.493], [8.919, 7.057, 15.032], [7.742, 3.95, 16.028], [2.483, 1.608, 13.922], [1.657, 10.502, 13.925], [5.558, 7.713, 14.621], [8.96, 1.702, 17.585], [8.148, 4.145, 12.657], [6.992, 10.396, 13.334], [4.947, 8.444, 16.151], [3.085, 9.839, 17.272], [6.784, 3.527, 13.618], [6.705, 2.572, 15.23], [2.705, 2.331, 15.47], [1.368, 4.627, 11.803], [8.368, 6.815, 17.297]]}, "run_times": ["melt and quench of 2 cells with the learned potential PET-MAD, 64 runs (164 atoms): 2,095 to 5,584 s each on 4 vCPUs (AMD EPYC, Intel Xeon).", "r²SCAN relaxation in VASP, 128 runs (164 atoms): 663 to 18,390 s each on 16 vCPUs (AMD EPYC, Intel Xeon).", "HSE06 single point in VASP, 4 runs (164 atoms): 1,049 to 1,639 s each on 16 vCPUs (AMD EPYC, Intel Xeon)."]}